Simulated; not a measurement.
{"formula": "Y2Mn2Ni15", "space_group": "R-3m", "property": "plasma frequency and Fermi velocity", "method": {"name": "r²SCAN", "program": "The DFT code and BoltzTraP2 26.3.1", "known_error": "In our tests on 28 metals, its plasma frequencies missed the measured ones by 13% in the median and were mostly too high, most of all in the magnets Fe and FeSn, at 1.7 and 2.6 times the measured."}, "notes": ["BoltzTraP2 interpolated the bands from 2128 irreducible k-points. The sums over the Fermi surface are at 300 K, without spin–orbit coupling. The plasma frequency is Drude's, unscreened. All electrons are taken to have one mean free path λ, which isn't calculated. Correlations that make electrons heavier are left out.", "These are the figures of the magnetic order that is given, and can change much with that order.", "The remaining notes are on the crystal's structure and ground state.", "r²SCAN can give a metal moments that are too large, or that the real one lacks, and can choose the wrong order."], "values": {"plasma_frequency_eV": 3.02, "rms_fermi_velocity_1e5_m_per_s": 2.33, "resistivity_times_mean_free_path_1e-16_ohm_m2": 17.2, "lowest_plasma_frequency_eV": 2.9, "highest_plasma_frequency_eV": 3.24, "resistivity_times_mean_free_path_along_best_axis_1e-16_ohm_m2": 14.1, "resistivity_times_mean_free_path_along_worst_axis_1e-16_ohm_m2": 19.3, "spin_polarisation_of_current_percent": 59}, "structure": {"cell": {"a": 8.266, "c": 12.117}, "sites": [["Y", "6c", 0, 0, 0.3477], ["Mn", "6c", 0, 0, 0.1029], ["Ni", "9d", 0.5, 0, 0.5], ["Ni", "18f", 0.2951, 0, 0], ["Ni", "18h", 0.1663, 0.8337, 0.1778]], "relaxed_in": "r²SCAN", "starting_structure": "a calculated one from the Alexandria database"}, "ground_state": {"method": "r²SCAN", "program": "dft", "energy_above_hull_meV_per_atom": 40, "magnetic_order": "ferromagnetic"}, "notes_on_the_results": {"notes": ["The plasma frequency is 2.90 eV in the ab plane and 3.24 along c, with a root mean square of 3.02.", "The resistivity times λ is 19.3 × 10⁻¹⁶ Ω m² in the ab plane and 14.1 along c, with a harmonic mean of 17.2.", "The mean plasma frequency is 2.69 eV for the majority spin and 1.36 eV for the minority spin, which add in squares. In these sums the two spins have 0.15 and 0.66 states per eV and atom, with root-mean-square velocities of 4.88 and 1.16 × 10⁵ m/s. With one relaxation time, the current's spin polarisation is 59%, in favour of the majority spin."]}, "run_times": {"this_property": ["r²SCAN single point with band energies, 25 runs (19 atoms, 400 k-points, spin-polarised): from 33 s (bands at 50 k-points) to 3.0 min (bands at 160 k-points) on 16 vCPUs, summing to 36 min.", "BoltzTraP2, band interpolation and Boltzmann transport, 5 runs (19 atoms): from 9 s (23 bands, 100 irreducible k-points) to 58 s (24 bands, 2,128 irreducible k-points) on 4 vCPUs (AMD EPYC), summing to 1.8 min.", "Together these used 9.7 vCPU-hours."]}}